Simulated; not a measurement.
{"film": "WSi2", "face": "tetragonal WSi₂(112)", "precursor": "WF6", "co_reactants": ["SiH2Cl2"], "about": "A calculated cycle of thermal atomic layer deposition (ALD), in growth on one face of the film itself, so it says nothing of nucleation on another material. Its values are calculated, and use a measurement only where they say so. The precursor and the process may never have been tried, and volatility wasn't calculated. * marks an adsorbed species, (g) a gas and (s) a solid. Formulas show which atoms are joined, and no multiple bonds.", "caveat": "In rev-vdW-DF2's tests of this slab with Cl, CO and an adatom, a finer k-mesh than the energies' moved an energy of adsorption by up to 0.005 eV (0.3%), a wider cell (where the site was the same) by 0.04 eV (2.4%), and more held layers by 0.09 eV (5.5%), where the percentages are of those energies' mean size. Its outer atoms shift off their symmetric places, in patterns that lie within 0.02 eV a cell of one another. The film is taken to be this form of the crystal, though it may grow in another, or be amorphous.", "series": ["Thermal ALD on tetragonal WSi₂(112) with SiH2Cl2, in which the metal's precursor changes", "Thermal ALD on tetragonal WSi₂(112) from WF6, in which the co-reactant changes", "Thermal ALD from WF6 and SiH2Cl2, in which the film or its face changes"], "conditions": "WF6 at 10 Pa for 2 s, then SiH2Cl2 at 100 Pa for 10 s, each followed by 5 s in vacuum.", "method": {"slab": "The slab was cut from the crystal at rev-vdW-DF2's lattice (a = 3.226, c = 7.858 Å), and is 8.4 Å thick, with its lowest 57% of atoms held and Si outermost. In rev-vdW-DF2 it had the lowest surface energy of 19 endings of 9 low-index faces that aren't polar, each in its smallest cell, at chemical potentials midway between those of the film's equilibria with its two neighbouring solids.", "dft": "Plane-wave PAW DFT in our DFT code. Each adsorbed fragment and each step was calculated alone on a slab about 11 to 14 Å wide. Learned potentials proposed poses and paths, and rev-vdW-DF2 gave the structures and the adsorbates' harmonic vibrations. r²SCAN+rVV10, optB88-vdW and RPBE are single points on those. optB88-vdW is close kin to rev-vdW-DF2, so their agreement shows little. RPBE has no dispersion, and can leave a molecule unbound on those structures, which acts as a false barrier to its landing, so its kinetics means little for bulky precursors.", "network": "The steps were listed by rule: the loss of each ligand, the scissions of small fragments, chosen transfers of H and of ligands, and the ways to volatile products. A step outside that list may be faster. A metal complex or silane that any of our cycles doses is taken only in the pose in which it lands, even where a step makes it on the face. Some have a form that is lower by 0.2 to about 2 eV, so such a step can be far too slow.", "rates": "Harmonic transition-state theory, on the adsorbates' own modes less a saddle's lowest, with those under 50 cm⁻¹ raised to that, and ideal gases with their full entropy. There's no tunnelling, and equivalent paths count once. Diffusion and a molecule's landing in its adsorbed state are assumed to have no barrier. An atom joins or leaves a solid, with no barrier, as a bare adatom. On a flat face a lone one usually lies well above the solid, so the last ligand may leave more easily at a real step or island. A metal atom can also do so with one of the face's O, as at a kink, and in a further run with one halogen. Either can give etching, which may or may not be real. Where DFT's layers of a compound film's own elements, or of Al or Zn, gather into islands, atoms also pass straight between those and the solids, which can speed etching as well as growth, though a step's values are a lone adatom's. Other atoms first have to leave theirs.", "simulation": "Our own mean-field rate equations, with 15 sites a nm² and nothing fitted to measurements, ran from the clean face for up to 100 cycles. Residues can go on building up for thousands, so even a growth that isn't marked as still changing may later fall, or stop. By-products never return, one with a metal, Si or B but no C or H leaves no faster than its vapour pressure in that functional allows (where it isn't also a reactant, and the calculated solids and 100 Pa of O2 can make it up; RPBE's is often many powers of ten above the others', and can give false etching), and the face keeps its structure. In a cycle, residues stay on top and block the face, and a solid that their chemical potentials favour is only noted. The precursor was also run by itself, on the steps that all its cycles on this face share, and once more with its metal's carbides, nitrides, oxides and phosphides free to grow and one atomic layer of the film within reach. Any carbon of its own can also become graphite, with no barrier, in a third such run, and in no other. In those three its own O, and its N except on a nitride, are crowded as its other fragments are. No other solid has a surface of its own, so the model can miss the growth of an oxide that ends a real window. The cycles ended sooner only where they repeated exactly, or were very slow to integrate. Any others are marked as still changing if their deposit varied by over 5% plus 0.005 atoms a nm² in the last 30, unless they swing. A swing's mean can depend on the time steps. The metal and each calculated compound of the film's two elements can grow, with no barrier to nucleation or to mixing, though a bare metal atom reaches a compound only through its pure solid, and one atomic layer of the earlier film can react in each cycle, or in the whole of a reactant's run by itself. Many windows rest on that depth. Si or B that nothing takes up stays adsorbed, so its dose limits itself by assumption. Bare foreign adatoms that are under 1e-20 a site name no solid, unless the face also holds islands of them, or bare carbon chains.", "crowding": "A fragment's binding weakens as in DFT's layers of it, or of one with the same two or more atoms other than H, and steeply beyond the densest, which a small cell can make too sharp for a large ligand. Any other, and NH3, is raised by the layer's spreading pressure times its van der Waals footprint, and if it's volatile by at most its binding. Any attraction in DFT's layers is left out, unless single atoms gather into islands. A gas with a calculated vapour pressure counts as volatile above 1e-4 Pa, a sharp switch that can itself start or stop the growth. Only this cycle's own layers lend their curves, so another cycle on this face may crowd the same fragment differently. A molecule that may lie on top of the layer takes almost no room, so one that evaporates slowly can pile up past a layer. A metal complex's saddle is raised as its reactants are, and any other by the mean of its two sides. There are no hydrogen bonds between unlike species, so NH3 and H2O are hindered too much. In 5678 of our rev-vdW-DF2 calculations of a fragment or a saddle in a layer of another, made after this rule was chosen, the mean rise was 0.52 eV, and 0.80 eV by this rule, whose mean error was 0.50 eV (77% of the rises' mean size). 40% of those layers were of O, CO, Cl or F, and 75% on pure metals. A full layer can jam, since a step's products need their whole size in it, which can give a false lack of growth. Growth can be very sensitive to those sizes: making one residue 7% smaller cut one cycle's a hundredfold, and giving fragments that differ only in H their own sizes, in place of one, moved some onsets by over 200 K, in several functionals alike. The model also assumes that H crowds only H, that bare metal atoms crowd only each other, that a co-reactant's own O, N, halogen, Si, B, Al or Zn species crowd only each other (but for O beside a halide or oxide precursor), and that all the rest crowd each other. In DFT's layers those groups do crowd each other. The assumption stands in for a real layer's defects and for reactions on top of it, so the groups' amounts can add up to more than a real face holds. One further run has a single group."}, "checks_against_measurements": ["This model missed our pass mark against published processes (70% of each outcome right, and temperatures within 50 K, better than guessing their median and 75% in order). So did an earlier version, whose cases guided its changes. It ran at its own doses, on flat faces, and is fitted to no case, but wasn't built blind to any. Growth counted, self-limited or not, at any temperature that the paper tried, unless one foreign solid stayed favoured. The figures are rev-vdW-DF2's. Its new cases are too few for a pass. Of 6 processes that grew the metal, it grew it in 3, but all of those are just old cases with one more dose. In 6 that grew an oxide or a nitride, it grew no metal, but nothing else either. For 7 precursors, its temperatures of decomposition were a mean 219 K from the published ones (42% of the absolute temperature; +162 K with its sign), or 120 K (23%; +40 K) if their carbon can become graphite, against 85 K for guessing their median. Many of the published ones are only upper bounds, and one is disputed. On the old cases, which are no test of the changes, it grew the metal in 19 of the 24 that did (RPBE in 4, and rev-vdW-DF2 in 2 if every adsorbate crowds every other), and wrongly in 3 of the 11 that didn't. It was off by 78 K (16%; +58 K) in 18 lowest reported temperatures of growth, against 47 K for guessing, and by 267 K (50%; +255 K) in 8 of decomposition, or 126 K (24%; +37 K) with graphite, against 86 K. Temperatures outside 50 to 650 °C count as those ends, and without graphite 9 of the 15 precursors didn't decompose below 650 °C. Most of the processes that grew the metal burn the ligands of Ru, Rh or Ir, and none confirms the model's growth from a chloride, or of a silicide or an aluminide.", "Every one was too far uphill in every method, so the methods' spread doesn't show this error. VASP repeated three of them in all but RPBE, and was a further 0.05 to 0.36 eV uphill (2% to 13% of the error). In rev-vdW-DF2, 93 differences between them of over 0.3 eV (5.1 on average) were 15% off, and 95% had the right sign. So rev-vdW-DF2 missed our pass mark (0.5 eV and 15%). For 3 that burn two precursors' ligands, the mean absolute error was 5.53 eV (8.9% of the mean size) in rev-vdW-DF2, 4.46 (7.1%) in r²SCAN+rVV10, 5.67 (9.1%) in optB88-vdW and 4.88 (7.8%) in RPBE. So rev-vdW-DF2 missed our pass mark (the same).", "Against 15 barriers of small molecules on Ru, Rh, Ir and NiAl, derived from measurements (three are those of functionals that match molecular beams, one of them RPBE), the mean absolute error was 0.41 eV (46% of the mean size) in rev-vdW-DF2, 0.50 (55%) in r²SCAN+rVV10, 0.35 (39%) in optB88-vdW and 0.16 (18%) in RPBE. On average rev-vdW-DF2 put the 7 from the gas 0.56 eV (77%) too low, the 5 splittings on the surface 0.29 eV (31%) too low and the 3 recombinations 0.28 eV (22%) too high. In rev-vdW-DF2, 29 differences between them of over 0.2 eV (0.87 on average) were 58% off, and 86% had the right sign. So rev-vdW-DF2 missed our pass mark (0.2 eV and 25%, with differences under 50% off and 85% right in sign). RPBE met it. Trends between faces are barely tested. No measured case had a halogen, a precursor or a large ligand, or was on Mo or a silicide.", "Against 9 binding energies of H, O and small molecules on Ru, Rh and Ir, derived from measurements, the mean absolute error was 0.33 eV (29% of the mean size) in rev-vdW-DF2, 0.49 (43%) in r²SCAN+rVV10, 0.33 (29%) in optB88-vdW and 0.29 (25%) in RPBE. In rev-vdW-DF2, all of them were too strong. RPBE's error is mostly that of NH₃ and two alkanes, which it binds too weakly or not at all. In rev-vdW-DF2, 7 differences between them of over 0.2 eV (0.61 on average) were 25% off, and 100% had the right sign. So rev-vdW-DF2 missed our pass mark (0.2 eV and 25%, with differences under 50% off and 85% right in sign). Trends between faces are barely tested. No measured case had a halogen, a precursor or a large ligand, or was on Mo or a compound."], "this_network": {"fragments": 50, "steps": {"with a saddle": 61, "with no saddle on their lowest proposed path": 4, "with an estimated top": 3, "dropped, since a fragment of theirs falls apart by itself": 2}, "layers": 9}, "how_steps_are_given": "Each functional's list is the reaction energy and the barrier (electronic, in eV), and log10 of the rate constant per second at 200, 300 and 400 °C. All are for the bare face, and count from reactants that lie apart, so crowding changes them. A rate is the constant times each reactant's coverage, and a landing's is for one site at its dose's pressure. The bonds and the prefactor are rev-vdW-DF2's, and the prefactor goes with the electronic barrier at 300 °C. The lists of fastest steps rank only scissions, chosen transfers and desorption, and not additions or most other reverse steps, which may be faster.", "cycle": {"simulation": "rev-vdW-DF2's at 400 °C", "outcome": "self-limited growth, off the film's composition", "its last cycle's balance for each W atom, to two figures, without traces but with side reactions, which an endless supply of gas can make huge": "1.7 WF6(g) + 2.1 SiH2Cl2(g) → W(s) + 0.71 WF5(g) + 0.77 SiClF3(g) + SiF4(g) + 0.21 SiCl2(g) + 0.093 SiF2(g) + 0.5 H2(g) + 3 HCl(g) + 0.19 HF(g)", "route": "One closed route along that cycle's net flows, for one unit of W. Others run beside it, so its net reaction needn't be the balance.", "net": {"reaction": "WF6(g) + 3/2 SiH2Cl2(g) → W(s) + 3/2 SiF4(g) + 3 HCl(g)", "electronic energy, and free energy at 200, 300 and 400 °C with each gas at 1 bar, in eV": {"rev-vdW-DF2": [-2.58, -3.75, -3.98, -4.22], "r²SCAN+rVV10": [-2.88, -4.05, -4.28, -4.52], "optB88-vdW": [-2.33, -3.5, -3.73, -3.97], "RPBE": [-2.33, -3.5, -3.73, -3.96]}, "agreement": "The functionals agree on the sign at 300 °C, where they differ by up to 0.55 eV, or 14% of its mean size.", "by_other_methods": {"about": "Enthalpy at 298 K, partly from measurement. The gases and the solid's free atoms are in each method, in Gaussians, with rev-vdW-DF2's vibrations. The atoms condense by their elements' measured enthalpies of sublimation (CRC Handbook, 2000), and a compound forms from its elements in rev-vdW-DF2. It has no spin–orbit coupling, whose lowering of a heavy atom would put deposition further downhill. No rate or simulation uses it. Against the tabulated enthalpies of 12 reductions of gaseous halides and oxides by H₂, the mean absolute error was 0.46 eV (20% of the mean size) in ωB97M-V, 0.55 (23%) in ωB97M(2) and 0.35 (15%) in CCSD(T). So ωB97M-V missed our pass mark (0.5 eV and 15%). On the 26 reactions by which the slabs' methods were checked, the mean absolute error was 0.72 eV (21% of the mean size) in ωB97M-V, 0.85 (25%) in ωB97M(2) and 0.32 (9.4%) in CCSD(T). On the 3 that burn ligands, the mean absolute error was 1.68 eV (2.7% of the mean size) in ωB97M-V, 1.68 (2.7%) in ωB97M(2) and 0.32 (2.1%) in CCSD(T) (on the 1 that gave a value). No scored case had Rh or Ir.", "enthalpy_at_25_°C_eV": {"CCSD(T)": -4.12, "ωB97M-V": -3.88, "ωB97M(2)": -3.45}}}, "doses": [{"dose": "WF6", "sum": "WF6(g) → W(s) + 6 F*", "steps": [{"step": "WF6(g) → WF6*", "rev-vdW-DF2": [-0.97, 0.0, 3.7, 3.6, 3.6], "r²SCAN+rVV10": [-1.44, 0.0, 3.7, 3.6, 3.6], "optB88-vdW": [-1.13, 0.0, 3.7, 3.6, 3.6], "RPBE": [-0.26, 0.0, 3.7, 3.4, 3.3]}, {"step": "WF6* → WF5* + F*", "rev-vdW-DF2": [-1.27, 0.08, 10.7, 10.9, 11.0], "r²SCAN+rVV10": [-1.25, 0.08, 10.7, 10.9, 11.0], "optB88-vdW": [-1.22, 0.11, 10.4, 10.6, 10.8], "RPBE": [-1.07, 0.29, 8.6, 9.1, 9.5], "bonds_at_the_saddle": "W–F 2.27 Å", "log10_prefactor": 11.6}, {"step": "WF5* → WF4* + F*", "note": "In DFT further bonds parted beyond its top.", "rev-vdW-DF2": [-0.78, 0.06, 12.2, 12.3, 12.4], "r²SCAN+rVV10": [-0.75, 0.11, 11.7, 11.9, 12.0], "optB88-vdW": [-0.77, 0.06, 12.2, 12.3, 12.4], "RPBE": [-0.89, 0.11, 11.7, 11.9, 12.0], "bonds_at_the_saddle": "W–F 2.63 Å", "log10_prefactor": 12.8}, {"step": "WF4* → WF3* + F*", "note": "Its lowest proposed path had no saddle. Any further barrier is the height of a pose on that path over the lowest one.", "rev-vdW-DF2": [-1.21, 0.0, 13.0, 13.1, 13.1], "r²SCAN+rVV10": [-1.41, 0.0, 13.0, 13.1, 13.1], "optB88-vdW": [-1.09, 0.0, 13.0, 13.1, 13.1], "RPBE": [-1.09, 0.0, 13.0, 13.1, 13.1], "log10_prefactor": 13.1}, {"step": "WF3* → WF2* + F*", "note": "In DFT further bonds parted beyond its top.", "rev-vdW-DF2": [-1.34, 0.03, 12.5, 12.5, 12.6], "r²SCAN+rVV10": [-1.37, 0.07, 12.1, 12.2, 12.3], "optB88-vdW": [-1.34, 0.02, 12.6, 12.6, 12.7], "RPBE": [-1.55, 0.0, 12.8, 12.8, 12.8], "bonds_at_the_saddle": "W–F 2.59 Å", "log10_prefactor": 12.8}, {"step": "WF2* → WF* + F*", "rev-vdW-DF2": [-1.3, 0.04, 11.9, 12.0, 12.0], "r²SCAN+rVV10": [-1.45, 0.03, 11.9, 12.0, 12.0], "optB88-vdW": [-1.3, 0.04, 11.8, 11.9, 12.0], "RPBE": [-1.38, 0.05, 11.8, 11.9, 11.9], "bonds_at_the_saddle": "W–F 2.00 Å", "log10_prefactor": 12.3}, {"step": "WF* → W* + F*", "rev-vdW-DF2": [0.49, 1.04, 1.4, 3.3, 4.7], "r²SCAN+rVV10": [0.5, 1.09, 0.9, 2.9, 4.3], "optB88-vdW": [0.48, 1.05, 1.3, 3.3, 4.6], "RPBE": [0.56, 1.16, 0.1, 2.3, 3.8], "bonds_at_the_saddle": "W–F 2.10 Å", "log10_prefactor": 12.5}, {"step": "W* → W(s)", "reaction_energy_eV": {"rev-vdW-DF2": -1.45, "r²SCAN+rVV10": -1.53, "optB88-vdW": -1.44, "RPBE": -1.31}}]}, {"dose": "SiH2Cl2", "sum": "3/2 SiH2Cl2(g) + 6 F* → 3/2 SiF4(g) + 3 HCl(g)", "steps": [{"step": "SiH2Cl2(g) → SiH2Cl2*", "times": "3/2", "rev-vdW-DF2": [-0.38, 0.0, 4.9, 4.9, 4.8], "r²SCAN+rVV10": [-0.39, 0.0, 4.9, 4.9, 4.8], "optB88-vdW": [-0.46, 0.0, 4.9, 4.9, 4.8], "RPBE": [0.18, 0.18, -0.2, 0.4, 0.8]}, {"step": "SiH2Cl2* → SiHCl2* + H*", "times": "3/2", "rev-vdW-DF2": [-1.25, 0.25, 10.0, 10.3, 10.5], "r²SCAN+rVV10": [-1.42, 0.3, 9.5, 9.9, 10.1], "optB88-vdW": [-1.23, 0.33, 9.2, 9.6, 9.9], "RPBE": [-1.22, 0.31, 9.3, 9.7, 10.0], "bonds_at_the_saddle": "Si–H 1.57 Å", "log10_prefactor": 12.5}, {"step": "SiHCl2* → SiCl2* + H*", "times": "3/2", "rev-vdW-DF2": [-0.33, 0.55, 6.8, 7.7, 8.4], "r²SCAN+rVV10": [-0.42, 0.65, 5.7, 6.8, 7.6], "optB88-vdW": [-0.25, 0.62, 6.1, 7.1, 7.9], "RPBE": [-0.14, 0.63, 6.0, 7.1, 7.8], "bonds_at_the_saddle": "Si–H 1.64 Å", "log10_prefactor": 12.6}, {"step": "SiCl2* → SiCl* + Cl*", "times": "3/2", "rev-vdW-DF2": [-0.26, 0.29, 9.4, 10.0, 10.4], "r²SCAN+rVV10": [-0.29, 0.36, 8.8, 9.4, 9.9], "optB88-vdW": [-0.25, 0.33, 9.1, 9.7, 10.1], "RPBE": [-0.37, 0.32, 9.1, 9.7, 10.1], "bonds_at_the_saddle": "Cl–Si 2.30 Å", "log10_prefactor": 12.6}, {"step": "SiCl* + F* → SiClF*", "times": "3/2", "rev-vdW-DF2": [0.22, 0.96, 2.5, 4.3, 5.6], "r²SCAN+rVV10": [0.25, 1.12, 0.9, 3.0, 4.4], "optB88-vdW": [0.2, 0.98, 2.4, 4.2, 5.4], "RPBE": [0.3, 1.07, 1.4, 3.4, 4.8], "bonds_at_the_saddle": "F–Si 1.86 Å", "log10_prefactor": 12.8}, {"step": "SiClF* + F* → SiClF2*", "times": "3/2", "rev-vdW-DF2": [0.17, 0.53, 7.0, 8.0, 8.7], "r²SCAN+rVV10": [0.24, 0.57, 6.5, 7.5, 8.3], "optB88-vdW": [0.11, 0.55, 6.7, 7.8, 8.5], "RPBE": [-0.01, 0.64, 5.8, 7.0, 7.8], "bonds_at_the_saddle": "Si–F 2.18 Å", "log10_prefactor": 12.6}, {"step": "SiClF2* → SiF2* + Cl*", "times": "3/2", "rev-vdW-DF2": [-0.23, 0.19, 10.2, 10.6, 10.8], "r²SCAN+rVV10": [-0.31, 0.15, 10.6, 10.9, 11.1], "optB88-vdW": [-0.17, 0.27, 9.3, 9.8, 10.2], "RPBE": [-0.06, 6.8, 7.7, 8.4], "bonds_at_the_saddle": "Si–Cl 2.74 Å", "log10_prefactor": 12.2}, {"step": "SiF2* + F* → SiF3*", "times": "3/2", "rev-vdW-DF2": [0.06, 0.45, 7.5, 8.4, 9.0], "r²SCAN+rVV10": [0.14, 0.52, 6.7, 7.7, 8.4], "optB88-vdW": [0.01, 0.47, 7.3, 8.2, 8.8], "RPBE": [-0.12, 0.56, 6.4, 7.4, 8.1], "bonds_at_the_saddle": "Si–F 1.70 Å", "log10_prefactor": 12.3}, {"step": "SiF3* + F* → SiF4*", "times": "3/2", "note": "Its top is the highest of several saddles.", "rev-vdW-DF2": [1.05, -8.7, -5.1, -2.6], "r²SCAN+rVV10": [1.12, 2.08, -10.2, -6.3, -3.6], "optB88-vdW": [1.05, 1.95, -8.7, -5.1, -2.6], "RPBE": [1.0, 2.32, -12.6, -8.4, -5.4], "bonds_at_the_saddle": "Si–F 1.84 Å", "log10_prefactor": 12.0}, {"step": "SiF4* → SiF4(g)", "times": "3/2", "rev-vdW-DF2": [0.21, 0.21, 13.0, 13.1, 13.1], "r²SCAN+rVV10": [0.26, 0.26, 12.5, 12.8, 13.0], "optB88-vdW": [0.29, 0.29, 12.3, 12.6, 12.8], "RPBE": [-0.08, 0.0, 13.0, 13.1, 13.1], "log10_prefactor": 15.0}, {"step": "Cl* + H* → HCl*", "times": "3", "rev-vdW-DF2": [1.84, 2.05, -8.0, -4.3, -1.7], "r²SCAN+rVV10": [2.06, 2.28, -10.4, -6.3, -3.4], "optB88-vdW": [1.88, 2.12, -8.8, -5.0, -2.3], "RPBE": [1.83, 2.1, -8.6, -4.8, -2.1], "bonds_at_the_saddle": "Cl–H 1.46 Å", "log10_prefactor": 13.7}, {"step": "HCl* → HCl(g)", "times": "3", "rev-vdW-DF2": [0.27, 0.27, 11.5, 11.9, 12.1], "r²SCAN+rVV10": [0.29, 0.29, 11.3, 11.7, 12.0], "optB88-vdW": [0.3, 0.3, 11.2, 11.6, 11.9], "RPBE": [-0.02, 0.0, 13.0, 13.1, 13.1], "log10_prefactor": 14.2}]}]}, "competing_reactions": {"fastest_steps_of_each_reactant_and_ligand": {"WF6*": [{"step": "WF6* → WF5* + F*", "values": "as above"}, {"step": "WF6* → WF6(g)", "rev-vdW-DF2": [0.97, 0.97, 5.4, 7.1, 8.2], "r²SCAN+rVV10": [1.44, 1.44, 0.4, 3.0, 4.7], "optB88-vdW": [1.13, 1.13, 3.7, 5.7, 7.0], "RPBE": [0.26, 0.26, 13.0, 13.1, 13.1], "log10_prefactor": 15.6}, {"step": "WF6* + SiH3* → WF5* + SiH3F*", "note": "Its top isn't a converged saddle, but is held where a learned potential's was.", "rev-vdW-DF2": [-0.06, 5.8, 6.7, 7.4], "r²SCAN+rVV10": [0.14, 0.62, 4.7, 5.8, 6.6], "optB88-vdW": [-0.02, 0.63, 4.6, 5.8, 6.6], "RPBE": [0.17, 0.69, 4.0, 5.2, 6.1], "log10_prefactor": 11.3}], "SiH2Cl2*": [{"step": "SiH2Cl2* → SiH2Cl2(g)", "rev-vdW-DF2": [0.38, 0.38, 12.2, 12.7, 13.0], "r²SCAN+rVV10": [0.39, 0.39, 12.1, 12.6, 12.9], "optB88-vdW": [0.46, 0.46, 11.4, 12.0, 12.4], "RPBE": [-0.18, 0.0, 13.0, 13.1, 13.1], "log10_prefactor": 16.0}, {"step": "SiH2Cl2* → SiHCl2* + H*", "values": "as above"}, {"step": "SiH2Cl2* → SiH2Cl* + Cl*", "rev-vdW-DF2": [-1.27, 0.48, 7.0, 7.9, 8.5], "r²SCAN+rVV10": [-1.41, 0.58, 6.0, 7.0, 7.7], "optB88-vdW": [-1.26, 0.49, 6.9, 7.8, 8.4], "RPBE": [-1.24, 0.61, 5.7, 6.8, 7.5], "bonds_at_the_saddle": "Cl–Si 2.17 Å", "log10_prefactor": 12.1}]}, "the_precursor_alone": {"about": "One dose and purge of the precursor on the clean face at 400 °C, in rev-vdW-DF2's simulation.", "gases_given_off_less_taken_up_per_nm2": {"WF6(g)": -7.7, "SiF4(g)": 5.5, "SiF2(g)": 4.5, "WF5(g)": 0.24}, "left_on_each_nm2": {"F*": 14}, "one_of_its_routes": "WF6(g) → W(s) + 6 F*", "steps": [{"step": "WF6(g) → WF6*", "values": "as above"}, {"step": "WF6* → WF5* + F*", "values": "as above"}, {"step": "WF5* → WF4* + F*", "values": "as above"}, {"step": "WF4* → WF3* + F*", "values": "as above"}, {"step": "WF3* → WF2* + F*", "values": "as above"}, {"step": "WF2* → WF* + F*", "values": "as above"}, {"step": "WF* → W* + F*", "values": "as above"}, {"step": "W* → W(s)", "values": "as above"}]}, "by_thermodynamics": {"about": "Each reactant's most favourable overall reaction by itself or with the film, whatever its rate, among the calculated solids and this network's gases, by rev-vdW-DF2's free energy at 300 °C.", "WF6": {"reaction": "3/4 WSi2(s) + WF6(g) → 7/4 W(s) + 3/2 SiF4(g)", "electronic energy, and free energy at 200, 300 and 400 °C with each gas at 1 bar, in eV": {"rev-vdW-DF2": [-3.95, -4.28, -4.35, -4.42], "r²SCAN+rVV10": [-4.36, -4.69, -4.76, -4.83], "optB88-vdW": [-4.1, -4.43, -4.5, -4.57], "RPBE": [-3.77, -4.1, -4.17, -4.24]}, "agreement": "The functionals agree on the sign at 300 °C, where they differ by up to 0.59 eV, or 13% of its mean size."}, "SiH2Cl2": {"reaction": "SiH2Cl2(g) → 1/2 Si(s) + 1/2 SiCl4(g) + H2(g)", "electronic energy, and free energy at 200, 300 and 400 °C with each gas at 1 bar, in eV": {"rev-vdW-DF2": [-0.11, -0.29, -0.31, -0.35], "r²SCAN+rVV10": [-0.09, -0.27, -0.3, -0.33], "optB88-vdW": [-0.08, -0.26, -0.29, -0.32], "RPBE": [0.05, -0.13, -0.16, -0.19]}, "agreement": "The functionals agree on the sign at 300 °C, where they differ by up to 0.15 eV, or 57% of its mean size."}}, "decomposition_in_the_gas": {"method": "Single points in Gaussian bases in our DFT code, on PBE0-D3(BJ) structures, for the single steps that a search with the learned potential OrbMol-v2 found likeliest. Saddles have transition-state theory's rates, and bonds that break without one a ceiling, from rejoining at every collision. The rates are for 10 Pa of the vapour in 100 Pa of N2, and are forward ones alone, so less is lost where the products rejoin. Surfaces, chains and routes of several steps aren't counted, and can be far faster. Against 5 measured rates of silanes' and aluminium alkyls' eliminations at high pressure, the rates were off by a mean factor of 18.1 in ωB97M-V, 19.8 in PBE0-D3(BJ) and 86.0 in r²SCAN-D4. As free-energy barriers, in ωB97M-V, 8 differences between them of over 0.2 eV (0.68 on average) were 29% off, and 100% had the right sign. So ωB97M-V missed our pass mark (tenfold, with differences under 50% off and 85% right in sign). No transition metal's rate was checked, nor the slowing at low pressure. These rates aren't in the simulation.", "WF6": {"fastest_at_400_°C": "WF6 → WF5 + F", "log10 of a ceiling on the calculated channels' forward rate per second at 200, 300 and 400 °C": {"ωB97M-V": [-33.5, -24.4, -18.0], "PBE0-D3(BJ)": [-33.9, -24.7, -18.2], "r²SCAN-D4": [-38.8, -28.7, -21.6], "ωB97M(2)": [-34.9, -25.5, -18.9], "CCSD(T)": [-35.2, -25.7, -19.1]}}, "SiH2Cl2": {"fastest_at_400_°C": "SiH2Cl2 → SiHCl + HCl", "log10 of the calculated channels' forward rate per second at 200, 300 and 400 °C": {"ωB97M-V": [-18.9, -13.3, -9.4], "PBE0-D3(BJ)": [-17.4, -12.1, -8.4], "r²SCAN-D4": [-18.2, -12.7, -8.9], "ωB97M(2)": [-19.7, -14.0, -10.0], "CCSD(T)": [-19.3, -13.6, -9.7]}}}}, "simulated_growth": {"about": "Simulated every 25 °C. Growth is the metal's atoms a nm² in the last cycle, and counts from 0.15. It's unlimited, as in chemical vapour deposition, if it's over 30 or if a dose of the precursor by itself still deposits over a quarter as much after 200 to 1,900 s of it, on the shared steps, which lack any traps or routes that this cycle's add. That deposit may then still be changing, by tenfold or more. What one reactant deposits otherwise is named at about that share, and etching is a net loss of the metal. Such rates assume an endless supply of gas. Self-limited growth needn't be saturated, since the cycle may clear the residues that stop a reactant by itself. A window is where growth is self-limited, the metal's share of the deposit is within 9 at.% of the film's, the precursor doesn't go on depositing with its residues, and no foreign solid is named. One is named only if it's favoured at the end of every dose (in unlimited growth, of the precursor's), among the elements and the incomplete set of compounds, nearly all binary, that were calculated. The face also has to hold over one atom a nm² of each of its foreign elements, even if only in whole ligands, so a solid may be favoured within a window too. Of several, the one that gains most for each of its atoms is named, though another may be more stable. All four functionals put every checked deposition from a halide, a carbonyl or RuO4 too far uphill, by about half of its enthalpy's mean size, so a lack of growth, or etching, may be false even where they agree.", "doubt": "Near or below the simulated amounts of Cl* and F*, DFT's layers rebuild the face or react, so their saturation is unsure, and a real face may go on reacting.", "rev-vdW-DF2": {"outcomes": {"50 to 375 °C": "no growth of WSi2", "400 to 525 °C": "self-limited growth, off the film's composition", "550 °C": "self-limited growth, off the film's composition; a dose converts or removes nearly all of the main solid within reach, so the amounts may depend on that assumed depth", "575 to 650 °C": "self-limited growth; a dose converts or removes nearly all of the main solid within reach, so the amounts may depend on that assumed depth"}, "°C": [100, 150, 200, 250, 300, 350, 400], "W in a cycle": [0, 0.0084, 0, 0, 0.02, 0.086, 0.24], "Si in a cycle": [0, -0.013, 0, 0, 0, 0, 0], "W from the precursor alone": [0.0092, 0.019, 0.029, 0.0075, 0, 0, -0.0064], "earlier_cycles_that_did_grow_where_the_last_doesn't,_if_ten_or_more": {"200 °C": 33, "225 °C": 14, "250 °C": 10}, "at_375_°C_where_the_cycles_give_no_growth": {"left_on_each_nm2": {"F*": 16, "Cl*": 4.9, "H*": 0.1}, "most_limiting_step": "SiH2Cl2* → SiHCl2* + H*, in the dose and purge of SiH2Cl2. Its barrier on the bare face is 0.25 eV. Made ten times faster both ways, it raises the growth a few cycles later from 0.15 to 0.71, the most of 30 tried that pile up no residue. Over the last 20 of 200 more cycles the mean growth is 0.71 with that haste, and 0.15 without."}}, "r²SCAN+rVV10": {"outcomes": {"50 to 450 °C": "no growth of WSi2", "475 to 600 °C": "self-limited growth, off the film's composition", "625 to 650 °C": "self-limited growth, off the film's composition; a dose converts or removes nearly all of the main solid within reach, so the amounts may depend on that assumed depth"}, "°C": [100, 150, 200, 250, 300, 350, 400], "W in a cycle": [0, 0, 0.01, 0, 0, 0, 0], "Si in a cycle": [0, 0, -0.015, 0, 0, 0, 0], "W from the precursor alone": [0.013, 0, 0.0054, 0.021, 0, 0, 0], "earlier_cycles_that_did_grow_where_the_last_doesn't,_if_ten_or_more": {"250 °C": 30, "275 °C": 13}, "at_400_°C_where_the_cycles_give_no_growth": {"left_on_each_nm2": {"F*": 17, "Cl*": 5.2, "H*": 0.17, "WCl3*": 0.15}, "most_limiting_step": "SiH2Cl2* → SiHCl2* + H*, in the dose and purge of SiH2Cl2. Its barrier on the bare face is 0.30 eV. Made ten times faster both ways, it raises the growth a few cycles later from -3e-05 to 0.13, the most of 45 tried that pile up no residue. Over the last 20 of 200 more cycles the mean growth is 0.13 with that haste, and -8.1e-07 without."}}, "optB88-vdW": {"outcomes": {"50 to 400 °C": "no growth of WSi2", "425 to 550 °C": "self-limited growth, off the film's composition", "575 °C": "self-limited growth, off the film's composition; a dose converts or removes nearly all of the main solid within reach, so the amounts may depend on that assumed depth", "600 to 650 °C": "self-limited growth; a dose converts or removes nearly all of the main solid within reach, so the amounts may depend on that assumed depth"}, "°C": [100, 150, 200, 250, 300, 350, 400], "W in a cycle": [0, 0.024, 0.01, 0, 0, 0.026, 0.11], "Si in a cycle": [0, -0.042, 0, 0, 0, 0, 0], "W from the precursor alone": [0.013, 0, 0, 0.0078, 0, 0, 0], "still_changing_in_the_last_cycle": "75 and 150 to 200 °C", "earlier_cycles_that_did_grow_where_the_last_doesn't,_if_ten_or_more": {"200 °C": 19}, "at_400_°C_where_the_cycles_give_no_growth": {"left_on_each_nm2": {"F*": 16, "Cl*": 5.1, "H*": 0.15}, "most_limiting_step": "Cl* + H* → HCl*, in the dose and purge of SiH2Cl2. Its barrier on the bare face is 2.12 eV. Made ten times faster both ways, it raises the growth a few cycles later from 0.11 to 0.43, the most of 30 tried that pile up no residue. Over the last 20 of 200 more cycles the mean growth is 0.43 with that haste, and 0.11 without."}}, "RPBE": {"outcomes": {"50 to 575 °C": "no growth of WSi2", "600 to 650 °C": "self-limited growth, off the film's composition"}, "°C": [100, 150, 200, 250, 300, 350, 400], "W in a cycle": [0, 0, 0, 0.011, 0.028, 0, 0], "Si in a cycle": [0, 0, -0.0065, -0.034, -0.09, 0, 0], "W from the precursor alone": [0, 0, 0, 0.011, 0, 0, 0], "still_changing_in_the_last_cycle": "325 °C", "earlier_cycles_that_did_grow_where_the_last_doesn't,_if_ten_or_more": {"375 °C": 30, "400 °C": 22}, "at_400_°C_where_the_cycles_give_no_growth": {"left_on_each_nm2": {"F*": 4.9, "Cl*": 4.7, "WCl*": 0.071}, "most_limiting_step": "SiH2Cl2* → SiHCl2* + H*, in the dose and purge of SiH2Cl2. Its barrier on the bare face is 0.31 eV. Made ten times faster both ways, it raises the growth a few cycles later from 0.0013 to 0.0091, the most of 27 tried that pile up no residue. Over the last 20 of 200 more cycles the mean growth is 0.0092 with that haste, and 0.0013 without."}}, "rev-vdW-DF2, if every adsorbate crowds every other": {"50 to 475 °C": "no growth of WSi2", "500 to 650 °C": "etching"}, "rev-vdW-DF2, if a metal atom can join or leave the film with one halogen, as at a kink": {"50 to 375 °C": "no growth of WSi2", "400 to 525 °C": "self-limited growth, off the film's composition", "550 °C": "self-limited growth, off the film's composition; a dose converts or removes nearly all of the main solid within reach, so the amounts may depend on that assumed depth", "575 to 650 °C": "self-limited growth; a dose converts or removes nearly all of the main solid within reach, so the amounts may depend on that assumed depth"}}, "one_simulated_cycle": {"about": "Cycle 22 of rev-vdW-DF2's simulation at 400 °C, on each nm². Only the largest amounts are given.", "doses": [{"dose": "WF6", "gases_given_off_less_taken_up": {"WF6(g)": -0.43, "WF5(g)": 0.17, "HCl(g)": 0.014, "HF(g)": 0.0058}, "left_after_its_purge": {"F*": 16, "Cl*": 4.8}, "change_in_solids": {"W(s)": 0.26}}, {"dose": "SiH2Cl2", "gases_given_off_less_taken_up": {"HCl(g)": 0.7, "SiH2Cl2(g)": -0.5, "SiF4(g)": 0.24, "SiClF3(g)": 0.19, "H2(g)": 0.12, "SiCl2(g)": 0.05, "HF(g)": 0.04}, "left_after_its_purge": {"F*": 15, "Cl*": 4.8, "H*": 0.055}, "change_in_solids": {}}]}, "simulated_window_up_to_400_°C": {"rev-vdW-DF2": "none", "r²SCAN+rVV10": "none", "optB88-vdW": "none", "RPBE": "none", "agreement": "No functional has one.", "rev-vdW-DF2, if every adsorbate crowds every other": "none", "rev-vdW-DF2, if a metal atom can join or leave the film with one halogen, as at a kink": "none", "self-limited growth, without the window's other conditions": {"rev-vdW-DF2": "400 °C", "r²SCAN+rVV10": "none", "optB88-vdW": "none", "RPBE": "none"}}}